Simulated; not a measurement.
{"fragment": "Ru(CH2CHCHCH2)(PhEt)", "formula": "RuC12H16", "covered_by": "O*, 12 in the cell, or 7.5 a nm²", "abbreviations": {"PhEt": "ethylbenzene, C8H10"}, "face": "Ru(0001)", "about": "Part of a network of reactions for the thermal atomic layer deposition of Ru on itself. The slab was cut from the crystal at rev-vdW-DF2's lattice (a = 2.711, c = 4.276 Å), and is 6.4 Å thick, with its lowest 50% of atoms held. In rev-vdW-DF2's tests of this slab with Cl, CO and an adatom, a finer k-mesh than the energies' moved an energy of adsorption by up to 0.01 eV (0.5%), a wider cell (where the site was the same) by 0.01 eV (0.6%), and more held layers by 0.07 eV (3.3%), where the percentages are of those energies' mean size.", "method": "Plane-wave PAW DFT in our DFT code. rev-vdW-DF2 made the structures and vibrations, from starts that learned potentials proposed, and r²SCAN+rVV10, optB88-vdW and RPBE are single points on those structures. optB88-vdW is close kin to rev-vdW-DF2, so their agreement shows little. RPBE has no dispersion, so it binds large fragments too weakly, to the slab and to each other. A star marks what is adsorbed. Energies are electronic, with no zero-point energy unless they say so. PET-MAD ran with D3 dispersion. The slab is Ru100, with its lowest 50 atoms held, in a cell of 1.59 nm² by 27.5 Å, with a dipole correction. Its k-mesh is 2×2 shifted for structures and 3×3 shifted for energies, which are extrapolated from a Gaussian smearing of 0.2 eV. Each energy had a search for lower electronic states. rev-vdW-DF2's also tested for a magnet, and the other methods have spin only where it found one. In a bond or a structure the slab's atoms are marked (s) and the layer's (l), and z is from the slab's highest atom under the layer alone. Atoms count as bonded within 1.22 times the sum of their covalent radii plus 0.1 Å, and hollows of different stacking aren't told apart. Wavenumbers are with the slab held still, so by the reduced mass the stretch of a bond to one of its atoms is too low, by up to about half where that atom is much the lighter. The layer is held still too, so the stretch of a heavy atom's bond to one of its light atoms can be several times too low. The layer's copies are spectators, and whatever the equation names is added to them. Every structure has that same count, which stay whole on the slab but are arranged anew, and its energy is taken against the layer alone, as its own search arranged it, which needn't be the lowest way. What is added can squeeze the spectators into the rest of a small cell, which can cost more than on a wide face at this coverage. Only a metal atom that is added, bare or in a complex, may bond to spectators, and not if one of its ligands is their like. Any other bond to one counts as another species, and so as another step. Whether such a layer would form, or last at a process's temperature, isn't tested here.", "the_layer_alone_in_rev-vdW-DF2": {"copies_by_their_bonds": {"O to 3 Ru": 12}}, "known_errors": ["Against 9 binding energies of H, O and small molecules on Ru, Rh and Ir, derived from measurements, the mean absolute error was 0.33 eV (29% of the mean size) in rev-vdW-DF2, 0.49 (43%) in r²SCAN+rVV10, 0.33 (29%) in optB88-vdW and 0.29 (25%) in RPBE. In rev-vdW-DF2, all of them were too strong. RPBE's error is mostly that of NH₃ and two alkanes, which it binds too weakly or not at all. In rev-vdW-DF2, 7 differences between them of over 0.2 eV (0.61 on average) were 25% off, and 100% had the right sign. So rev-vdW-DF2 missed our pass mark (0.2 eV and 25%, with differences under 50% off and 85% right in sign). Trends between faces are barely tested. No measured case had a halogen, a precursor or a large ligand, or was on Mo or a compound.", "In all 26 whole reactions that were checked against tabulated enthalpies (of metal halides, carbonyls and RuO₄), all four methods put the way from the gaseous precursor to the film too far uphill, by a mean 1.6 to 1.9 eV a molecule (47% to 57% of the mean size). Their spread doesn't show this error, and how it's shared among the steps is unknown.", "That check is of clean faces. Among spectators only two values were checked, water's binding among O on Ru and CO's barrier to burning among O on Rh (with 0.44 of a layer, against the measured 0.5), and the mean absolute error was 0.18 eV (20% of the mean size) in rev-vdW-DF2, 0.33 (37%) in r²SCAN+rVV10, 0.18 (21%) in optB88-vdW and 0.27 (30%) in RPBE. These are too few for a pass.", "A lower arrangement may exist. A fragment that is no step's reactant has seldom had such a start.", "Of 161 random states and tops on covered faces, a search twice as long from another seed found one lower by over 0.1 eV for 29 (18%), by 1.12 eV at most, and only a higher one for 25. It found one for 1 of the 2 that had none.", "In 14 random cases with no spin in the narrower cells, VASP's r²SCAN+rVV10 gave the saddles' heights over their two ends within 0.008 eV of this program's on average (1.0% of their mean size), and 0.04 eV at worst."], "search": "The learned potential PET-MAD relaxed 56 starts, and then 32 changes to the lowest. The starts brought the free molecule down onto the layer or into a hole in it, or took its poses from the clean face, so a lower form may lie behind a barrier. One more had DFT's state on the clean face, held while the spectators settled. Another learned potential relaxed the lowest again. DFT relaxed 7 of the proposed structures. The given state is from one that was taken from the path of a step.", "reaction": "Ru(CH2CHCHCH2)(PhEt)(g) → Ru(CH2CHCHCH2)(PhEt)*", "its_energy_eV": {"covered": {"rev-vdW-DF2": -2.43, "r²SCAN+rVV10": -2.85, "optB88-vdW": -2.41, "RPBE": 0.69, "range": "3.54 eV, 169% of their mean size (0.44 eV without RPBE)", "signs": "differ, but only by RPBE's"}, "clean": {"rev-vdW-DF2": -3.52, "r²SCAN+rVV10": -4.01, "optB88-vdW": -3.41, "RPBE": -0.74}}, "rise_from_the_clean_face_eV": {"rev-vdW-DF2": 1.1, "r²SCAN+rVV10": 1.16, "optB88-vdW": 1.0, "RPBE": 1.43, "range": "0.43 eV, 37% of their mean size (0.16 eV without RPBE)", "signs": "agree"}, "entrance": "PET-MAD pressed the molecule through the layer onto the slab and lifted it off in several ways, and DFT relaxed only the highest point of the lowest one or two, with the height of its centre held and springs that keep its bonds from stretching far, which can raise it. A point whose layer then moved by over 0.8 Å is passed over, so the easiest way in may be lower. It lay 2.7 Å from the slab, and at -0.97 eV against the free molecule in rev-vdW-DF2. So no clear barrier over the gas was seen, but the potential may hide one further in.", "in_rev-vdW-DF2": {"bonded": "Ru to 4 Ru; H to 1 Ru; C to 1 Ru (×5)", "bonded_on_the_clean_face": "Ru to 3 Ru; C to 1 Ru (×6)", "bonds_to_the_slab_Å": {"Ru1–Ru(s)": [2.49, 2.73, 3.1, 3.11], "H18–Ru(s)": [1.92], "C19–Ru(s)": [2.43], "C20–Ru(s)": [2.19], "C22–Ru(s)": [2.28], "C24–Ru(s)": [2.24], "C28–Ru(s)": [2.23]}, "own_bonds_Å": {"Ru1–C2": 2.17, "Ru1–C5": 2.21, "C2–C5": 1.42, "Ru1–C7": 2.19, "C5–C7": 1.43, "Ru1–C9": 2.16, "C7–C9": 1.42, "C12–C16": 1.54, "C16–H18": 1.15, "C16–C19": 1.51, "C19–C20": 1.45, "C20–C22": 1.46, "C22–C24": 1.44, "Ru1–C26": 2.21, "C24–C26": 1.48, "C19–C28": 1.44, "C26–C28": 1.48}, "bader_charge_e": 0.22, "bader_charges_e": {"Ru1": 0.5, "C2": -0.13, "C5": -0.08, "C7": -0.08, "C9": -0.12, "C12": 0.04, "C16": 0.01, "C19": -0.09, "C20": -0.12, "C22": -0.12, "C24": -0.11, "C26": -0.07, "C28": -0.12}, "work_function_eV": {"the_layer_alone": 6.06, "with_it": 4.62}, "wavenumbers_cm-1": "51 66 79 101 113 125 136 158 163 177 187 212 247 250 294 320 349 367 374 401 429 463 468 481 520 563 602 616 704 705 745 746 794 833 844 867 878 903 913 923 924 940 956 958 968 995 1013 1034 1043 1048 1060 1125 1143 1174 1217 1236 1256 1278 1296 1335 1352 1359 1369 1377 1395 1425 1426 1434 1455 1456 1460 2406 2900 2942 2996 3015 3019 3025 3027 3028 3034 3043 3050 3051 3062 3102 3113", "to_the_nearest_spectators_Å": ["H29–O(l) 2.41", "H25–O(l) 2.50", "H17–O(l) 2.52"], "structure_Å": "Ru1 0.00 0.00 2.11; C2 -0.79 1.52 3.43; H3 -0.35 2.52 3.40; H4 -1.85 1.49 3.17; C5 -0.17 0.54 4.24; H6 0.71 0.79 4.83; C7 -0.50 -0.84 4.07; H8 0.14 -1.59 4.55; C9 -1.47 -1.24 3.11; H10 -2.40 -0.68 2.97; H11 -1.54 -2.30 2.88; C12 4.38 -4.49 3.72; H13 5.44 -4.27 3.56; H14 4.01 -3.86 4.54; H15 4.30 -5.54 4.01; C16 3.54 -4.24 2.46; H17 2.53 -4.66 2.58; H18 4.08 -4.94 1.71; C19 3.45 -2.79 2.05; C20 4.66 -1.98 2.01; H21 5.56 -2.37 2.50; C22 4.49 -0.53 2.01; H23 5.36 0.07 2.30; C24 3.20 0.09 2.11; H25 3.20 1.13 2.46; C26 2.04 -0.73 2.53; H27 1.91 -0.63 3.63; C28 2.16 -2.16 2.14; H29 1.36 -2.82 2.49; Ru(s) 1.01 0.01 -0.17; Ru(s) -0.31 2.32 0.08; Ru(s) -0.36 -2.21 -0.05; Ru(s) -1.64 0.00 -0.08; Ru(s) 3.73 -4.65 -0.15; Ru(s) 2.37 -2.32 -0.07; Ru(s) 5.05 -2.26 -0.12; Ru(s) 3.72 0.04 -0.06; O(l) -0.39 -3.80 1.15; O(l) 3.72 3.21 1.18; O(l) 1.11 -6.21 1.20"}, "doubts": ["Some of these results are doubtful; see the notes after them."], "notes_on_the_results": {"doubts": ["Ru(CH2CHCHCH2)(PhEt)* has a ring that lies on the surface, and holds its Ru by only one carbon, so it's well on the way to splitting.", "In rev-vdW-DF2 1 of 7 starts of Ru(CH2CHCHCH2)(PhEt)* didn't stay as they were. The lowest of those became Ru(CH2CHCHCH2)* + PhEt*, 0.00 eV below the given state, which may be short-lived.", "Ru(CH2CHCHCH2)(PhEt)* on the clean face is 0.16 eV higher in rev-vdW-DF2 in the lowest pose found with no bond past the usual limit."]}, "run_times": ["a search for a fragment's layers with the learned potential PET-MAD (137 atoms): 3,325 s on 16 vCPUs (AMD EPYC).", "anneals by molecular dynamics, and relaxations with a learned potential, and not DFT (112 atoms): 113 s on one shared H100.", "relaxations with a learned potential, and not DFT, 2 runs (112 to 141 atoms): 1 to 3 s each on one shared H100.", "rev-vdW-DF2 relaxation of a slab in our DFT code, 11 runs (112 to 141 atoms): 83 to 2,006 s each on 16 vCPUs (AMD EPYC, Intel Xeon).", "rev-vdW-DF2 single point on a slab in our DFT code, with a search for lower electronic states, 6 runs (112 to 141 atoms): 46 to 1,196 s each on 16 vCPUs (AMD EPYC).", "a search for a fragment's poses with the learned potential PET-MAD (129 atoms): 1,349 s on 16 vCPUs (AMD EPYC).", "a search for a fragment's poses among spectators with the learned potential PET-MAD (141 atoms): 1,886 s on 16 vCPUs (Intel Xeon).", "a search for spectators' places around a held fragment with the learned potential PET-MAD (141 atoms): 81 s on 16 vCPUs (AMD EPYC).", "r²SCAN+rVV10 single point on a slab in our DFT code, with a search for lower electronic states, 3 runs (112 to 141 atoms): 363 to 1,110 s each on 16 vCPUs (AMD EPYC, Intel Xeon).", "optB88-vdW single point on a slab in our DFT code, with a search for lower electronic states, 3 runs (112 to 141 atoms): 93 to 167 s each on 16 vCPUs (AMD EPYC).", "RPBE single point on a slab in our DFT code, with a search for lower electronic states, 3 runs (112 to 141 atoms): 75 to 111 s each on 16 vCPUs (AMD EPYC).", "rev-vdW-DF2 force constants of an adsorbate by finite differences in our DFT code, 5 runs (141 atoms): 1,631 to 3,166 s each on 16 vCPUs (AMD EPYC, Intel Xeon).", "rev-vdW-DF2 relaxation with a molecule's height held in our DFT code, with the learned potential PET-MAD choosing the steps, 2 runs (141 atoms): 1,055 to 1,424 s each on 16 vCPUs (AMD EPYC, Intel Xeon).", "rev-vdW-DF2 single point on a slab in our DFT code, with a search for lower electronic states (141 atoms): 805 s on 32 vCPUs (Intel Xeon).", "r²SCAN+rVV10 single point on a slab in our DFT code, with a search for lower electronic states (141 atoms): 689 s on 32 vCPUs (Intel Xeon).", "optB88-vdW single point on a slab in our DFT code, with a search for lower electronic states (141 atoms): 817 s on 32 vCPUs (Intel Xeon).", "RPBE single point on a slab in our DFT code, with a search for lower electronic states (141 atoms): 1,678 s on 32 vCPUs (Intel Xeon)."]}